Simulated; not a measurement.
{"series": "Reduction of M(VI) with 2 × fluoride, at a net charge of −1, to M(IV), with a proton for each electron", "what_changes": "the element M", "about": "These values are gathered from the members' own records, and the series may have further members that aren't given here. A pair of members is compared in the methods that have both. The methods disagree on it if two put it in opposite orders, each by more than any stated margin, and it's otherwise too close to tell if one is within that margin. Signs are counted likewise. A percentage is null where the mean size is within the margin. Agreement between methods doesn't show that they're right.", "quantities": [{"quantity": "standard potential against the hydrogen electrode, in V, with 12 outer waters", "methods_and_checks": ["Single points in def2-TZVPD and SMD water, with any CCSD(T) in a local approximation (DLPNO) and near its basis limit, on B3LYP-D4's structures and vibrations of the lowest forms that a learned potential proposed, at 25 °C. Any CCSD(T) has ωB97M-V's outer waters. All methods share their arrangements, which scatter by about 6 kJ/mol a solute, so small differences between members may be chance. Against 76 potentials that were measured, or follow from measured constants, ωB97M-V's values with 12 outer waters were 0.20 V off on average (34% of their mean size), with a mean error of +0.12. The other methods' average misses were: PBE0-D3(BJ) 0.19, r²SCAN-D4 0.31, CCSD(T) 0.08 (on 12). Between like-charged cases that differ only in the ion or the ligand, the 104 changes were off by 35% of their measured mean size, and 96% of the 83 of 0.2 V or more had the right sign. Within one oxidation state, the 46 changes were off by 14% of their measured mean size, and 100% of the 35 of 0.2 V or more had the right sign. The check of ωB97M-V, whose marks were 0.3 V, 50% and 85%, was passed."], "members": [{"member": "Ru", "note": "[RuO₂F₂(OH)]⁻ + H₂O + 2 H⁺ + 2 e⁻ ⇌ [RuF₂(OH)₃(H₂O)]⁻.", "ωB97M-V": 1.48, "PBE0-D3(BJ)": 1.2, "r²SCAN-D4": 0.9}, {"member": "Te", "note": "[TeOF₂(OH)₃]⁻ + 2 H⁺ + 2 e⁻ ⇌ [TeF₂(OH)₃]⁻ + H₂O.", "ωB97M-V": 1.09, "PBE0-D3(BJ)": 1.14, "r²SCAN-D4": 1.01, "CCSD(T)": 1.0}], "agreement": {"margin": 0.05, "all methods": {"on_each_member's_sign": {"agree": 2, "disagree": 0}, "on_each_pair's_order": {"agree": 0, "disagree": 1}}, "PBE0-D3(BJ) against ωB97M-V": {"on_each_member's_sign": {"agree": 2, "disagree": 0}, "on_each_pair's_order": {"agree": 1, "disagree": 0}, "mean_difference": -0.115, "mean_absolute_difference_as_percent_of_the_mean_size": 12.8, "mean_absolute_difference_in_changes_between_members_as_percent_of_their_mean_size": 84.6}, "r²SCAN-D4 against ωB97M-V": {"on_each_member's_sign": {"agree": 2, "disagree": 0}, "on_each_pair's_order": {"agree": 0, "disagree": 1}, "mean_difference": -0.33, "mean_absolute_difference_as_percent_of_the_mean_size": 25.7, "mean_absolute_difference_in_changes_between_members_as_percent_of_their_mean_size": 128.2}}}, {"quantity": "standard potential against the hydrogen electrode, in V, with no outer waters", "methods_and_checks": ["Single points in def2-TZVPD and SMD water, with any CCSD(T) in a local approximation (DLPNO) and near its basis limit, on B3LYP-D4's structures and vibrations of the lowest forms that a learned potential proposed, at 25 °C. Each species' form was chosen by ωB97M-V, allowing for outer waters, and so needn't be its lowest without them, or in another method. Against 76 potentials that were measured, or follow from measured constants, ωB97M-V's values with no outer waters were 0.47 V off on average (83% of their mean size), with a mean error of +0.43. The other methods' average misses were: PBE0-D3(BJ) 0.36, r²SCAN-D4 0.27, LC-ωPBE-D3(BJ) 0.44, CCSD(T) 0.29 (on 12). Between like-charged cases that differ only in the ion or the ligand, the 104 changes were off by 29% of their measured mean size, and 99% of the 83 of 0.2 V or more had the right sign. Within one oxidation state, the 46 changes were off by 18% of their measured mean size, and 100% of the 35 of 0.2 V or more had the right sign. The check of ωB97M-V, whose marks were 0.3 V, 50% and 85%, was missed."], "members": [{"member": "Ru", "note": "[RuO₂F₂(OH)]⁻ + H₂O + 2 H⁺ + 2 e⁻ ⇌ [RuF₂(OH)₃(H₂O)]⁻.", "ωB97M-V": 1.26, "PBE0-D3(BJ)": 1.01, "r²SCAN-D4": 0.67, "LC-ωPBE-D3(BJ)": 1.23}, {"member": "Te", "note": "[TeOF₂(OH)₃]⁻ + 2 H⁺ + 2 e⁻ ⇌ [TeF₂(OH)₃]⁻ + H₂O.", "ωB97M-V": 1.06, "PBE0-D3(BJ)": 1.07, "r²SCAN-D4": 0.93, "LC-ωPBE-D3(BJ)": 1.01, "CCSD(T)": 0.98}], "agreement": {"margin": 0.05, "all methods": {"on_each_member's_sign": {"agree": 2, "disagree": 0}, "on_each_pair's_order": {"agree": 0, "disagree": 1}}, "PBE0-D3(BJ) against ωB97M-V": {"on_each_member's_sign": {"agree": 2, "disagree": 0}, "on_each_pair's_order": {"agree": 0, "disagree": 1}, "mean_difference": -0.12, "mean_absolute_difference_as_percent_of_the_mean_size": 11.2, "mean_absolute_difference_in_changes_between_members_as_percent_of_their_mean_size": 130.0}, "r²SCAN-D4 against ωB97M-V": {"on_each_member's_sign": {"agree": 2, "disagree": 0}, "on_each_pair's_order": {"agree": 0, "disagree": 1}, "mean_difference": -0.36, "mean_absolute_difference_as_percent_of_the_mean_size": 31.0, "mean_absolute_difference_in_changes_between_members_as_percent_of_their_mean_size": 230.0}, "LC-ωPBE-D3(BJ) against ωB97M-V": {"on_each_member's_sign": {"agree": 2, "disagree": 0}, "on_each_pair's_order": {"agree": 1, "disagree": 0}, "mean_difference": -0.04, "mean_absolute_difference_as_percent_of_the_mean_size": 3.4, "mean_absolute_difference_in_changes_between_members_as_percent_of_their_mean_size": 10.0}}}]}